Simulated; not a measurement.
{"formula": "C13H21NO4S", "space_group": "C2", "property": "relaxed structure and formation energy", "method": {"name": "r²SCAN+rVV10", "program": "dft", "known_error": "On molecular and organic crystals with hydrogen in our tests, none with a Hubbard U, it put 14 formation energies 0.1 eV per atom below their measured enthalpies, and made volumes 5% too small, on average. Its competing phases and elements may have used any of our builds. Put on one zero, their energies agreed within 0.13 meV per atom in nine of ten, but about one magnetic run in fifty ended in another state."}, "notes": ["The hull is built from a list of measured and predicted phases of these elements, in the same method. Most of those were relaxed by a learned potential and then loosely by DFT, which in a few left the potential's cell as it was.", "The formation energy leaves out zero-point energy, which matters with so much hydrogen.", "The cohesive energy is relative to free atoms, and not to free molecules.", "An organic compound can lie far above the hull and still keep, since its bonds change only over high barriers.", "The groups are judged by their atoms' distances, and leave out bonds to metals.", "A label such as C1 counts that element's sites, in the structure's order.", "The formation energy is relative to graphite, H₂ molecules, O₂ molecules, N₂ molecules and orthorhombic S₈.", "Our list of phases has no other structure of this formula, so none was compared.", "In a crystal of molecules, the gap in r²SCAN+rVV10 was typically 35 to 45% narrower than by G₀W₀ in our tests."], "structure": {"cell": {"a": 16.325, "b": 7.455, "c": 11.299, "beta": 115.22}, "sites": [["C", "4c", 0.0005, 0.0035, 0.2823], ["C", "4c", 0.0089, 0.9789, 0.1543], ["C", "4c", 0.0727, 0.1337, 0.3684], ["C", "4c", 0.1074, 0.5, 0.7729], ["C", "4c", 0.1583, 0.7371, 0.6085], ["C", "4c", 0.1653, 0.5407, 0.5676], ["C", "4c", 0.1732, 0.0536, 0.2739], ["C", "4c", 0.1832, 0.2431, 0.2212], ["C", "4c", 0.205, 0.5447, 0.7986], ["C", "4c", 0.2171, 0.738, 0.7584], ["C", "4c", 0.2345, 0.4601, 0.6956], ["C", "4c", 0.2374, 0.9948, 0.0585], ["C", "4c", 0.2493, 0.2592, 0.6989], ["H", "4c", 0.0103, 0.1006, 0.905], ["H", "4c", 0.0091, 0.8748, 0.3324], ["H", "4c", 0.0333, 0.8693, 0.9042], ["H", "4c", 0.0668, 0.0556, 0.7375], ["H", "4c", 0.0618, 0.2677, 0.3238], ["H", "4c", 0.0567, 0.5328, 0.6753], ["H", "4c", 0.0734, 0.146, 0.4652], ["H", "4c", 0.0895, 0.5728, 0.8422], ["H", "4c", 0.0883, 0.7736, 0.5849], ["H", "4c", 0.1014, 0.3572, 0.7905], ["H", "4c", 0.1008, 0.4702, 0.5348], ["H", "4c", 0.1122, 0.3988, 0.0758], ["H", "4c", 0.1662, 0.0256, 0.0246], ["H", "4c", 0.1745, 0.3443, 0.2852], ["H", "4c", 0.1833, 0.8325, 0.5582], ["H", "4c", 0.1869, 0.5308, 0.4895], ["H", "4c", 0.2009, 0.845, 0.811], ["H", "4c", 0.2118, 0.1836, 0.7425], ["H", "4c", 0.2364, 0.2039, 0.603], ["H", "4c", 0.2364, 0.5663, 1.0024], ["H", "4c", 0.2449, 0.8518, 0.0443], ["O", "4c", 0.0895, 0.6297, 0.2704], ["O", "4c", 0.1188, 0.2702, 0.0912], ["O", "4c", 0.117, 0.6484, 0.0747], ["O", "4c", 0.1611, 0.0699, 0.3915], ["N", "4c", 0.1037, 0.94, 0.1803], ["S", "4c", 0.1322, 0.7252, 0.2005]], "relaxed_in": "r²SCAN+rVV10", "before_relaxation": {"source": "a measured one from the Crystallography Open Database", "space_group": "C2", "cell": {"a": 16.547, "b": 7.567, "c": 11.594, "beta": 115.38}, "sites": [["C", "4c", 0.0021, 0, 0.278], ["C", "4c", 0.0111, 0.9743, 0.1543], ["C", "4c", 0.0727, 0.1285, 0.3627], ["C", "4c", 0.1091, 0.5018, 0.7707], ["C", "4c", 0.1604, 0.7369, 0.6123], ["C", "4c", 0.1665, 0.5433, 0.5714], ["C", "4c", 0.1736, 0.0514, 0.2731], ["C", "4c", 0.183, 0.2386, 0.2222], ["C", "4c", 0.206, 0.5449, 0.7971], ["C", "4c", 0.2192, 0.7358, 0.7587], ["C", "4c", 0.2347, 0.4624, 0.6961], ["C", "4c", 0.2372, 0.9967, 0.0629], ["C", "4c", 0.2486, 0.2624, 0.6984], ["H", "4c", 0.0067, 0.0803, 0.8989], ["H", "4c", 0.0087, 0.8783, 0.3236], ["H", "4c", 0.0263, 0.8743, 0.903], ["H", "4c", 0.0568, 0.0483, 0.7357], ["H", "4c", 0.0639, 0.2483, 0.3183], ["H", "4c", 0.0654, 0.5243, 0.688], ["H", "4c", 0.0743, 0.1423, 0.451], ["H", "4c", 0.0955, 0.5743, 0.83], ["H", "4c", 0.0968, 0.7703, 0.589], ["H", "4c", 0.1025, 0.3733, 0.787], ["H", "4c", 0.1073, 0.4843, 0.5393], ["H", "4c", 0.1111, 0.3793, 0.086], ["H", "4c", 0.1715, 0.0253, 0.0308], ["H", "4c", 0.1745, 0.3323, 0.2776], ["H", "4c", 0.1817, 0.8183, 0.572], ["H", "4c", 0.1873, 0.5403, 0.503], ["H", "4c", 0.2069, 0.8323, 0.8033], ["H", "4c", 0.2148, 0.2073, 0.733], ["H", "4c", 0.2372, 0.2233, 0.615], ["H", "4c", 0.2424, 0.5733, 0.993], ["H", "4c", 0.2473, 0.8713, 0.057], ["O", "4c", 0.0948, 0.6343, 0.2741], ["O", "4c", 0.1187, 0.265, 0.0943], ["O", "4c", 0.1204, 0.6479, 0.0836], ["O", "4c", 0.1609, 0.0667, 0.3871], ["N", "4c", 0.1055, 0.9367, 0.1808], ["S", "4c", 0.1351, 0.7263, 0.2041]]}}, "values": {"formation_energy_eV_per_atom": -0.268, "energy_above_hull_meV_per_atom": 177, "cohesive_energy_eV_per_atom": 4.48, "band_gap_eV": 5.36, "gap_is_direct": false, "least_direct_gap_eV": 5.41, "density_g_per_cm3": 1.53, "volume_Å3_per_atom": 7.78, "magnetic_order": "none", "covalent_groups_of_non_metals_per_formula_unit": {"C13H21NO4S": 1}, "dimensions_of_bonding": 0, "is_polar": true, "nearest_neighbours_Å": {"H–O": 0.97, "C–H": 1.08, "C–O": 1.41, "O–S": 1.44, "C–N": 1.45, "C–C": 1.51}, "neighbours": {"C1, C5 and C6": "2 H at 1.08 to 1.09 Å (107 to 108° apart) and 2 C at 1.52 to 1.55 Å (C–C–C 102 to 109°)", "C2": "2 H at 1.09 Å (108° apart), 1 N at 1.48 Å and 1 C at 1.52 Å (N–C–C 110°)", "C3": "2 H at 1.09 and 1.10 Å (108° apart), 1 O at 1.43 Å and 1 C at 1.52 Å (O–C–C 111°)", "C4 and C12": "3 H at 1.08 to 1.10 Å and 1 C at 1.53 Å", "C7": "1 O at 1.43 Å, 1 N at 1.45 Å and 2 C at 1.56 and 1.57 Å", "C8": "1 H at 1.10 Å, 1 O at 1.41 Å and 2 C at 1.54 and 1.57 Å", "C9 and C11": "4 C at 1.51 to 1.57 Å", "C10": "1 H at 1.09 Å and 3 C (1 at 1.54 and 2 at 1.55 Å)", "C13": "2 H at 1.09 Å (110° apart), 1 C at 1.51 Å and 1 S at 1.80 Å (C–C–S 106°)", "H1, H2, H3, H4, H5, H6, H7, H8, H9, H10, H11, H13, H14, H15, H16, H17, H18, H19, H20 and H21": "1 C at 1.08 to 1.10 Å", "H12": "1 O at 0.97 Å, facing 1 O at 1.86 Å (O–H···O 170°)", "O1 and O3": "1 S at 1.44 to 1.45 Å", "O2": "1 H at 0.97 Å and 1 C at 1.41 Å", "O4": "2 C at 1.43 Å (113° apart)", "N": "2 C at 1.45 and 1.48 Å (117° apart) and 1 S at 1.66 Å", "S": "2 O at 1.44 and 1.45 Å (115° apart), 1 N at 1.66 Å and 1 C at 1.80 Å"}, "lowest_mixture_of_other_formulas": [{"formula": "H2O", "space_group": "R-3", "share_of_atoms": 0.3, "formation_energy_eV_per_atom": -1.067, "structure_is_from": "the Materials Project"}, {"formula": "CH4", "space_group": "I-43m", "share_of_atoms": 0.281, "formation_energy_eV_per_atom": -0.258, "structure_is_from": "the Materials Project"}, {"formula": "C", "share_of_atoms": 0.269}, {"formula": "(NH4)2S", "space_group": "Fm-3m", "share_of_atoms": 0.103, "formation_energy_eV_per_atom": -0.377, "structure_is_from": "OQMD"}, {"formula": "(NH4)2S5", "space_group": "P2_1/c", "share_of_atoms": 0.047, "formation_energy_eV_per_atom": -0.3, "structure_is_from": "the Materials Project"}], "energy_above_that_mixture_meV_per_atom": 177}, "measured": ["Measured at 210 K: a = 16.547 Å, b = 7.567 Å, c = 11.594 Å and β = 115.38° (Wilke et al., Acta Crystallographica C, 2010; COD 2017912). The relaxed volume is 5.2% smaller. In the measured cell, the relaxed fractional coordinates put every atom but H within 0.10 Å of its measured place, and every H within 0.24 Å. A measured place of H is often rough, above all where it was found with X-rays, which hardly see H and put it too near the atom that it is bonded to."], "notes_on_the_results": {"notes": ["DFT reaches this structure both by itself and after a learned potential has taken the relaxation's first steps. No distortion of lower symmetry was looked for, except any that an order of spins or orbitals brings, so the crystal may be unstable against one.", "Its volume ends 5% smaller than in the measured structure from which it began. The calculation leaves out thermal and zero-point expansion.", "The strongest bonds, judged by their lengths, form separate C₁₃H₂₁O₄NS groups, and the shortest contact between those is H–O at 1.86 Å. Between atoms other than H it is O–O at 2.83 Å.", "No moments survive from a start with parallel spins.", "The band gap is indirect, from the zone-boundary point k = (0.5, 0.5, −0.5) to the zone-boundary point k = (1, 0, 0). The least direct gap lies at the zone-boundary point k = (1, 0, 0). Here k is in the reciprocal axes of the conventional cell."]}, "run_times": {"relaxation_and_ground_state": ["The learned potential PET-MAD, first guess at the structure, which DFT may not use (80 atoms): 69 s on 4 vCPUs (AMD EPYC).", "r²SCAN+rVV10 single point, 2 runs (80 atoms, spin-polarised): 25 s (15 k-points) and 29 s (18 k-points) on 16 vCPUs (Intel Xeon).", "r²SCAN+rVV10 relaxation, 4 runs (80 atoms): from 17 s (12 k-points, 8 steps) to 43 s (15 k-points, 11 steps) on 16 vCPUs, summing to 1.8 min.", "r²SCAN+rVV10 single point with band energies, 2 runs (80 atoms, 18 k-points): 15 s (bands at 13 k-points) and 66 s (bands at 54 k-points) on 16 vCPUs (Intel Xeon).", "Together these used 69 vCPU-minutes."]}}